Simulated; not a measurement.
{"material": "amorphous Al₅₂Ti₃₅Ta₁₃ oxide", "nominal_atomic_percent": {"Al": 18.54, "O": 64.35, "Ta": 4.63, "Ti": 12.48}, "how_its_cells_were_made": "The learned potential PET-MAD-S 1.6 cooled 6 melts of about 100 atoms (starting temperature 3100 to 3600 K) at 68 to 80 K/ps, with its pressure corrected to DFT's, to 45% of their starting temperature, and then to 300 K in a few ps. VASP, in r²SCAN+rVV10 without spin, then relaxed each glass's atoms and volume at 0 K. Springs kept the hot anions from pairing. So fast a quench leaves more disorder than a real glass has, and the composition may really crystallise or unmix.", "cells": 6, "density": {"method": "The volume that VASP's r²SCAN+rVV10 gave after the learned potential's quench.", "known_error": "It was 4% from the measured density (root mean square) in 45 oxide glasses and dense films.", "g_per_cm3": 4.31}, "thermal_conductivity": {"method": "Calculated by the harmonic theory of Allen and Feldman, in r²SCAN+rVV10 without spin, by our plane-wave PAW DFT code. That relaxed each cell's atoms again at its volume, to 0.003 eV/Å, and found its force constants by perturbation theory, at 500 eV and Γ. They were interpolated to 4×4×4 wavevectors, with the long-ranged forces of the Born charges. A mode's diffusivity sums its couplings to the others by the heat flux, and we gave that sum's delta function a Gaussian's standard deviation of 1.3 to 1.4 meV, which is four spacings of the lower half of the modes. The modes have Bose–Einstein statistics, and the structure is frozen at every temperature. Anharmonicity, the long free paths of sound waves, any electrons' heat and a film's interfaces are left out.", "known_error": "It usually reads low, and it failed its check on films. For about 55 bulk oxide glasses at room temperature, it gave a median 0.8 of the measured value, and 0.65 to 1.1 for eight in ten. About a quarter of those were measured as diffusivities, which we multiplied by our own heat capacities. For 19 oxide and nitride films the median was 0.8 too, but that range was 0.5 to 1.6, and it predicted the changes between one laboratory's films no better than assuming none. In–Zn and In–Ga–Zn oxides read 0.45 to 0.75, and no oxide of Hf or Zr could be checked. Other temperatures are nearly unchecked, and the cold values can be much lower still, as Si₃N₄'s was at 100 K.", "numerical_tests": "In tests on three to fourteen oxide cells each, other k-points, a higher cutoff or HSE06 moved the value at 300 K by under 2%. Twice the atoms moved Al₂O₃'s by 2%, and SiO₂'s by −1 ± 8%. VASP's force constants, with our own sum, agreed within 3% in two cells.", "at_300_k_w_per_m_k": 1.12, "its_standard_error_over_the_cells": 0.02, "by_cell_at_300_k_w_per_m_k": {"1": 1.17, "2": 1.09, "3": 1.07, "4": 1.05, "5": 1.14, "6": 1.19}, "thermal_diffusivity_at_300_k_mm2_per_s": 0.45, "by_temperature_w_per_m_k": {"100 K": 0.453, "150 K": 0.694, "200 K": 0.88, "250 K": 1.02, "300 K": 1.12, "400 K": 1.25, "500 K": 1.33, "600 K": 1.37}}, "minimum_thermal_conductivity": {"method": "Cahill and Pohl's formula, for comparison, with the speeds of sound from Voigt's averages of VASP's r²SCAN+rVV10 elastic constants. For those a learned potential proposed how the ions follow a strain.", "known_error": "For about 75 oxides and nitrides, the value at 300 K was a median 1.0 times the measured one, and 0.7 to 1.6 for eight in ten. Such cells' Young's moduli average about a fifth under the measured ones, so the speeds are probably a tenth low.", "longitudinal_and_transverse_speeds_km_per_s": [6.48, 3.58], "at_300_k_w_per_m_k": 1.2, "at_high_temperature_w_per_m_k": 1.5}, "thermodynamics": {"method": "Our harmonic sums over the same r²SCAN+rVV10 modes of our DFT code, at constant volume.", "known_error": "They weren't checked against measurements. They leave out anharmonicity, expansion, the glass transition and the configurational entropy.", "heat_capacity_j_per_g_k": {"100 K": 0.19, "150 K": 0.318, "200 K": 0.425, "250 K": 0.511, "300 K": 0.577, "400 K": 0.665, "500 K": 0.718, "600 K": 0.751}, "vibrational_entropy_at_300_k_j_per_k_and_mole_of_atoms": 15.4, "zero_point_energy_mev_per_atom": 82.6}, "vibrations": {"method": "Our sums over the same harmonic r²SCAN+rVV10 modes and Allen–Feldman diffusivities of our DFT code, with the cells pooled. A participation ratio is 1 where all atoms share a mode's energy equally.", "known_error": "They weren't checked against measurements. In four cells of various glasses, VASP's wavenumbers agreed within about 5 cm⁻¹ (root mean square). So small a cell describes the lowest band poorly, and overstates a localised mode's participation ratio.", "columns": ["per cent of the modes", "their mean diffusivity in mm²/s", "per cent of the conductivity at 300 K", "their mean participation ratio at Γ", "per cent of the infrared intensity at Γ, by the Born charges of every cell"], "by_wavenumber_per_cm": {"0 to 100": [4.4, 0.803, 11.3, 0.18, 0.4], "100 to 200": [12.8, 0.532, 21.1, 0.4, 3.0], "200 to 300": [16.1, 0.489, 22.7, 0.47, 7.7], "300 to 400": [14.9, 0.449, 17.2, 0.46, 13.7], "400 to 500": [13.3, 0.378, 11.2, 0.42, 17.0], "500 to 600": [11.8, 0.332, 7.3, 0.38, 18.6], "600 to 700": [9.5, 0.299, 4.3, 0.33, 18.7], "700 to 800": [7.0, 0.294, 2.5, 0.27, 10.1], "800 to 900": [6.4, 0.273, 1.7, 0.21, 6.9], "900 to 1000": [3.6, 0.25, 0.7, 0.12, 3.7], "1000 to 1100": [0.3, 0.096, 0.0, 0.04, 0.3]}}, "dielectric_response": {"method": "Perturbation theory in r²SCAN+rVV10 by our DFT code, on a shifted 2×2×2 mesh, with the ions' part from the harmonic modes at Γ. One soft mode can dominate that part in a cell, so these are medians over every cell.", "known_error": "These weren't themselves checked against measurements. In 356 oxide cells both constants were a median 2% above those of a method in VASP, whose static constant erred by about 25% against measured oxides. That one was 1.6 to 1.8 times too high for five of nine films with much La or Zr, and only 0.4 to 0.6 of the four highest measured constants, those of Nb₂O₅, SrTa₂O₆, LaLuO₃ and a bismuth borate.", "electronic_dielectric_constant": 3.9, "static_dielectric_constant": 14.1, "mean_born_charges_e": {"Al": 3.1, "O": -2.19, "Ta": 5.71, "Ti": 4.54}}, "run_times": ["r²SCAN+rVV10 relaxation, perturbation theory with a field and Allen–Feldman sums in our DFT code, 6 runs (98 to 104 atoms): 430 to 520 s each on 16 vCPUs (AMD EPYC)."]}